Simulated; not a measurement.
{"formula": "Pd3Al2", "space_group": "P6_3/mmc", "property": "plasma frequency and Fermi velocity", "method": {"name": "r²SCAN", "program": "The DFT code and BoltzTraP2 26.3.1", "known_error": "In our tests on 28 metals, its plasma frequencies missed the measured ones by 13% in the median and were mostly too high, most of all in the magnets Fe and FeSn, at 1.7 and 2.6 times the measured."}, "notes": ["BoltzTraP2 interpolated the bands from 912 irreducible k-points. The sums over the Fermi surface are at 300 K, without spin–orbit coupling. The plasma frequency is Drude's, unscreened. All electrons are taken to have one mean free path λ, which isn't calculated. Correlations that make electrons heavier are left out."], "caution": "The crystal's structure or ground state is in some doubt; see the notes after the results.", "structure": {"cell": {"a": 5.411, "c": 12.767}, "sites": [["Pd", "12k", 0.1662, 0.3324, 0.095], ["Al", "2b", 0, 0, 0.25], ["Al", "2c", "1/3", "2/3", 0.25], ["Al", "4f", "1/3", "2/3", 0.5752]], "relaxed_in": "r²SCAN", "starting_structure": "a guess, made by putting other elements into a known structure and scaling its cell"}, "values": {"plasma_frequency_eV": 3.52, "rms_fermi_velocity_1e5_m_per_s": 5.67, "resistivity_times_mean_free_path_1e-16_ohm_m2": 24.1, "lowest_plasma_frequency_eV": 3.29, "highest_plasma_frequency_eV": 3.93, "resistivity_times_mean_free_path_along_best_axis_1e-16_ohm_m2": 21.0, "resistivity_times_mean_free_path_along_worst_axis_1e-16_ohm_m2": 26.1}, "ground_state": {"method": "r²SCAN", "program": "dft", "energy_above_hull_meV_per_atom": 159, "magnetic_order": "none"}, "notes_on_the_results": {"notes": ["The plasma frequency is 3.29 eV in the ab plane and 3.93 along c, with a root mean square of 3.52. On their own k-mesh, these sums have 0.24 states per eV and atom at the Fermi level.", "The resistivity times λ is 26.1 × 10⁻¹⁶ Ω m² in the ab plane and 21.0 along c, with a harmonic mean of 24.1.", "The remaining notes are on the crystal's structure and ground state.", "Another structure of this formula, one from Alexandria in space group I4/mmm, lies 141 meV per atom below the crystal."]}, "run_times": {"this_property": ["r²SCAN single point with band energies, 10 runs (20 atoms, 192 k-points): from 6 s (bands at 36 k-points) to 72 s (bands at 320 k-points) on 16 vCPUs, summing to 4.1 min.", "BoltzTraP2, band interpolation and Boltzmann transport, 5 runs (20 atoms): from 7 s (10 bands, 76 irreducible k-points) to 12 s (10 bands, 912 irreducible k-points) on 4 vCPUs (AMD EPYC), summing to 41 s.", "Together these used 69 vCPU-minutes."]}}